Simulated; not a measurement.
{"formula": "CaMg14Hf", "space_group": "P-6m2", "property": "plasma frequency and Fermi velocity", "method": {"name": "r²SCAN", "program": "The DFT code and BoltzTraP2 26.3.1", "known_error": "In our tests on 28 metals, its plasma frequencies missed the measured ones by 13% in the median and were mostly too high, most of all in the magnets Fe and FeSn, at 1.7 and 2.6 times the measured."}, "notes": ["BoltzTraP2 interpolated the bands from 800 irreducible k-points. The sums over the Fermi surface are at 300 K, without spin–orbit coupling. The plasma frequency is Drude's, unscreened. All electrons are taken to have one mean free path λ, which isn't calculated. Correlations that make electrons heavier are left out."], "caution": "The crystal's structure or ground state is in some doubt; see the notes after the results.", "values": {"plasma_frequency_eV": 3.75, "rms_fermi_velocity_1e5_m_per_s": 4.89, "resistivity_times_mean_free_path_1e-16_ohm_m2": 19.2, "lowest_plasma_frequency_eV": 3.38, "highest_plasma_frequency_eV": 3.92, "resistivity_times_mean_free_path_along_best_axis_1e-16_ohm_m2": 18.2, "resistivity_times_mean_free_path_along_worst_axis_1e-16_ohm_m2": 21.3}, "structure": {"cell": {"a": 6.498, "c": 10.262}, "sites": [["Ca", "1a", 0, 0, 0], ["Mg", "2h", "1/3", "2/3", 0.247], ["Mg", "3j", 0.5042, 0.4958, 0], ["Mg", "3k", 0.5008, 0.4992, 0.5], ["Mg", "6n", 0.8336, 0.1664, 0.2592], ["Hf", "1b", 0, 0, 0.5]], "relaxed_in": "r²SCAN", "starting_structure": "a calculated one from the Alexandria database"}, "ground_state": {"method": "r²SCAN", "program": "dft", "energy_above_hull_meV_per_atom": 88, "magnetic_order": "none"}, "notes_on_the_results": {"notes": ["The plasma frequency is 3.92 eV in the ab plane and 3.38 along c, with a root mean square of 3.75. On their own k-mesh, these sums have 0.53 states per eV and atom at the Fermi level.", "The resistivity times λ is 18.2 × 10⁻¹⁶ Ω m² in the ab plane and 21.3 along c, with a harmonic mean of 19.2.", "The remaining notes are on the crystal's structure and ground state.", "Learned potentials relaxed some other structures of this formula and put them higher, and DFT didn't calculate them, so one may still be lower."]}, "run_times": {"this_property": ["r²SCAN single point with band energies, 9 runs (16 atoms, 144 k-points): from 16 s (bands at 24 k-points) to 2.5 min (bands at 320 k-points) on 16 vCPUs (Intel Xeon), summing to 8.6 min.", "BoltzTraP2, band interpolation and Boltzmann transport, 5 runs (16 atoms, 8 bands): from 3 s (24 irreducible k-points) to 9 s (800 irreducible k-points) on 4 vCPUs (AMD EPYC), summing to 28 s.", "Together these used 2.3 vCPU-hours."]}}